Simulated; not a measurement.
{"formula": "BaSc2Bi2S", "space_group": "P4/mmm", "property": "plasma frequency and Fermi velocity", "method": {"name": "r²SCAN+rVV10", "program": "The DFT code and BoltzTraP2 26.3.1", "known_error": "In our tests on 28 metals, its plasma frequencies missed the measured ones by 13% in the median and were mostly too high, most of all in the magnets Fe and FeSn, at 1.7 and 2.6 times the measured."}, "notes": ["BoltzTraP2 interpolated the bands from 126 irreducible k-points. The sums over the Fermi surface are at 300 K, without spin–orbit coupling. The plasma frequency is Drude's, unscreened. All electrons are taken to have one mean free path λ, which isn't calculated. Correlations that make electrons heavier are left out."], "values": {"plasma_frequency_eV": 2.83, "rms_fermi_velocity_1e5_m_per_s": 4.74, "resistivity_times_mean_free_path_1e-16_ohm_m2": 30.3, "lowest_plasma_frequency_eV": 2.31, "highest_plasma_frequency_eV": 3.67, "resistivity_times_mean_free_path_along_best_axis_1e-16_ohm_m2": 20.6, "resistivity_times_mean_free_path_along_worst_axis_1e-16_ohm_m2": 39.5}, "structure": {"cell": {"a": 4.905, "c": 7.188}, "sites": [["Ba", "1a", 0, 0, 0], ["Sc", "2e", 0, 0.5, 0.5], ["Bi", "2h", 0.5, 0.5, 0.233], ["S", "1b", 0, 0, 0.5]], "relaxed_in": "r²SCAN+rVV10", "starting_structure": "a calculated one from the Alexandria database"}, "ground_state": {"method": "r²SCAN+rVV10", "program": "dft", "energy_above_hull_meV_per_atom": 7, "magnetic_order": "none"}, "notes_on_the_results": {"notes": ["The plasma frequency is 2.31 eV in the ab plane and 3.67 along c, with a root mean square of 2.83. On their own k-mesh, these sums have 0.40 states per eV and atom at the Fermi level.", "The resistivity times λ is 39.5 × 10⁻¹⁶ Ω m² in the ab plane and 20.6 along c, with a harmonic mean of 30.3."]}, "run_times": {"this_property": ["r²SCAN+rVV10 single point with band energies (6 atoms, 256 k-points, bands at 54 k-points): 8 s on 4 vCPUs (AMD EPYC).", "r²SCAN+rVV10 single point with band energies, 2 runs (6 atoms, 256 k-points): 11 s (bands at 126 k-points) and 18 s (bands at 320 k-points) on 16 vCPUs (AMD EPYC).", "BoltzTraP2, band interpolation and Boltzmann transport, 2 runs (6 atoms, 3 bands): 4 s (54 irreducible k-points) and 4 s (126 irreducible k-points) on 4 vCPUs (Intel Xeon).", "Together these used 8.8 vCPU-minutes."]}}